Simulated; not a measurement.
{"material": "amorphous SiO₂/largely crystalline HfO₂ with an oxide layer of Pb", "family": "dipole layers between amorphous silica and largely crystalline hafnia", "design": {"dopant": "Pb", "codopant": null, "share": 50}, "added_cations_1e14_per_cm2": {"Pb": 7.26}, "method": "Learned potentials made this structure. NEP89 quenched the two films, and PET-MAD relaxed them, and then, with every mass set to 25 u, melted the middle of the stack at 5000 K, held it at 3200 K for 4.5 ps, cooled it to 1400 K in 9 ps and then to 100 K, and relaxed it. r²SCAN at 500 eV (PAW, Γ point, dipole correction) then relaxed it for up to 12 steps, towards 0.12 eV/Å. Atoms tagged 0 stayed where the potentials put them, and those tagged 2 moved as one body. The undoped stacks' and crystalline oxides' values were calculated beforehand in the DFT code, with the same PAW files. A threshold shift is the vacuum step of a blank, which is the same stack with a layer of HfO₂, less this stack's.", "check_against_measurements": "This method missed its check: for six elements, differences between mean shifts were 0.32 V off, where 0.25 was allowed and predicting no change gives 0.44. That supports a large change's direction, and not its size. The other quantities are unchecked. No measured shift was compared for Pb.", "limits": "There is no silicon channel, gate metal or fixed charge, and the layer was put at the interface by hand. The potentials have no explicit long-range electrostatics. PET-MAD's energies favour large dipoles more than r²SCAN's do, so it probably exaggerates differences between layers. The slab's free faces can set its gap. The melt's height is fixed by an assumed volume for each oxide, which the added thickness mostly repeats.", "note": "This is one small glass. Its step scatters from glass to glass by 0.6 to 1.2 V, depending on the layer, so only the mean of many is a prediction. A state's shares are as the DFT code divides it among the atoms, and another division would give other shares.", "zero_of_the_shifts": "The blank only adds HfO₂ to HfO₂, which should shift nothing, yet its vacuum step lies 0.26 ± 0.05 V from that of the stack with no layer, for an unknown cause. So the zero of these shifts is unsure by about that much, and those from the blank were mostly more negative than the measured ones.", "threshold_shift_of_all_cells_V": {"mean": -0.876, "standard_error": 0.071, "cells": 128, "mean_from_the_stack_with_no_layer": -0.611}, "r2SCAN": {"vacuum_step_hafnia_less_silica_eV": -2.62, "slab_gap_eV": 2.429, "highest_filled_state_shares": {"Si": 0.03, "O": 0.92, "Hf": 0.0, "Pb": 0.04}, "lowest_empty_state_shares": {"Si": 0.01, "O": 0.36, "Hf": 0.05, "Pb": 0.58}, "threshold_shift_V": 1.004, "largest_force_left_eV_per_angstrom": 0.929, "dopants": {"Pb": {"effective_coordination_number": 3.44, "oxygen_bond_angstrom": 2.341, "share_of_its_oxygens_on_Si": 0.61, "share_of_its_oxygens_on_Hf": 0.52}}, "Si_O_Si_bridges": 40, "oxygens_on_one_Si": 16, "O_O_bonds": 0}, "structure_from_the_learned_potentials": {"cell_angstrom": [10.5, 10.5, 30.0], "elements": "Si O Si O O O O O O Si O O O O Si Si O Si O Si O O O O Si O Si Si O O Si O O Si Si Si O O O Si O Si O O O Si Si Si Si O O O O O O O O O O O Si Si O O Si O O Si O O O O Hf O O O O O O O O O O O Hf Hf Hf O Hf O O O O O Hf Hf O O Hf O Hf O O O Hf O O O O Hf Hf O O Hf O O O O Hf Hf O O Hf Hf O O Hf O O Hf O O O Hf Hf O O O Hf O Hf O Hf O Pb O O O Pb O Pb Pb Pb Pb O Pb O Pb O O", "tags": "1110101011001010111000011000011000001001101011011110011011100010000111001111212221121112122211122121222212112221222121112112111221111221122122221111111111111111", "positions_angstrom": [[6.756, 8.352, 13.624], [1.339, 9.627, 11.838], [2.921, 9.575, 11.571], [9.895, 1.526, 6.377], [7.818, 1.517, 12.062], [2.95, 8.216, 5.655], [5.449, 8.474, 14.642], [3.954, 6.67, 9.08], [9.097, 3.821, 12.604], [0.133, 0.19, 11.929], [7.539, 0.433, 5.608], [5.524, 9.154, 5.58], [0.439, 1.232, 13.08], [8.316, 4.594, 8.021], [7.83, 10.446, 11.763], [4.426, 3.384, 8.903], [6.552, 3.631, 12.785], [7.223, 4.564, 9.225], [2.0, 2.453, 10.613], [0.412, 2.685, 6.92], [1.203, 8.597, 7.566], [1.874, 0.763, 8.544], [1.94, 2.366, 6.504], [7.142, 5.991, 10.032], [6.086, 6.776, 11.014], [10.326, 4.081, 6.355], [7.068, 9.426, 6.05], [8.041, 10.284, 8.65], [0.317, 2.795, 8.549], [5.625, 8.121, 10.221], [1.629, 3.543, 16.329], [9.375, 7.399, 7.6], [2.1, 6.208, 7.149], [9.219, 7.242, 5.983], [4.06, 9.236, 6.31], [2.875, 1.327, 7.354], [10.447, 0.949, 10.469], [3.12, 4.274, 8.574], [8.546, 5.795, 5.658], [7.83, 3.124, 11.926], [6.774, 9.749, 12.777], [1.636, 7.568, 6.376], [6.778, 7.191, 12.44], [5.764, 4.244, 8.55], [7.664, 3.478, 10.337], [3.415, 2.168, 11.375], [8.265, 1.59, 6.486], [4.291, 8.211, 9.298], [1.46, 6.325, 15.154], [4.565, 2.847, 10.439], [7.56, 10.189, 10.18], [0.289, 7.352, 5.45], [3.415, 0.221, 6.311], [0.166, 6.544, 16.187], [3.16, 9.006, 10.102], [9.588, 9.929, 8.314], [4.896, 5.776, 11.466], [3.574, 0.593, 11.661], [9.275, 9.837, 12.158], [7.849, 1.303, 8.064], [10.303, 8.498, 8.364], [2.657, 5.803, 8.624], [1.535, 5.853, 9.749], [7.112, 9.356, 7.682], [8.732, 4.411, 6.477], [4.313, 8.902, 7.861], [8.168, 8.371, 5.449], [1.001, 1.719, 9.539], [3.561, 8.684, 12.73], [10.376, 8.177, 9.909], [4.19, 2.051, 8.0], [7.878, 3.098, 5.984], [2.597, 2.028, 20.48], [7.736, 8.548, 20.13], [7.734, 6.043, 20.856], [7.804, 1.15, 20.83], [0.77, 4.35, 24.55], [6.656, 3.306, 19.07], [4.271, 4.35, 24.55], [0.77, 9.599, 24.551], [9.522, 1.94, 22.541], [4.264, 0.719, 20.943], [8.196, 4.446, 16.804], [7.771, 9.598, 24.55], [1.101, 7.667, 17.547], [4.862, 4.496, 12.94], [7.795, 4.906, 18.654], [4.272, 9.598, 24.55], [2.685, 7.151, 20.402], [6.022, 9.916, 22.731], [6.019, 1.942, 22.541], [9.522, 9.915, 22.73], [6.228, 6.101, 18.666], [0.643, 9.504, 17.068], [0.494, 4.817, 19.29], [2.52, 8.448, 24.121], [4.268, 7.158, 24.488], [2.033, 6.093, 18.692], [9.522, 3.199, 24.123], [9.191, 3.829, 19.746], [4.272, 5.783, 23.02], [7.773, 4.349, 24.551], [7.774, 7.157, 24.491], [4.272, 1.908, 24.498], [9.321, 7.392, 20.476], [2.521, 4.667, 22.732], [4.26, 8.508, 20.779], [2.445, 7.51, 15.839], [9.522, 4.663, 22.728], [6.022, 3.198, 24.124], [9.522, 8.447, 24.122], [9.779, 1.108, 18.655], [0.771, 7.157, 24.495], [4.273, 0.536, 23.025], [2.515, 7.194, 22.537], [0.774, 6.171, 20.928], [0.772, 1.908, 24.496], [0.57, 2.872, 15.293], [5.959, 1.977, 20.319], [0.804, 10.344, 18.826], [2.523, 1.946, 22.543], [5.754, 0.664, 18.833], [9.608, 2.026, 20.434], [2.521, 3.2, 24.125], [0.753, 0.704, 20.867], [0.211, 8.547, 19.542], [4.196, 9.852, 19.32], [6.022, 4.666, 22.733], [6.022, 7.191, 22.539], [5.984, 7.27, 20.264], [9.55, 6.256, 18.797], [4.142, 3.114, 19.949], [4.247, 6.005, 20.794], [7.772, 0.533, 23.023], [0.771, 5.785, 23.021], [0.619, 3.838, 17.591], [0.884, 6.37, 13.69], [7.771, 1.907, 24.493], [0.773, 0.536, 23.024], [2.632, 8.594, 18.781], [7.774, 5.782, 23.021], [9.524, 7.191, 22.539], [6.021, 8.448, 24.121], [2.522, 9.919, 22.734], [9.111, 2.469, 16.292], [2.61, 0.742, 18.913], [2.9, 2.747, 16.879], [2.173, 4.926, 15.617], [4.965, 6.852, 16.155], [5.567, 8.576, 18.587], [3.476, 9.634, 14.603], [8.924, 5.966, 14.49], [4.446, 4.003, 17.889], [0.772, 3.381, 12.979], [4.947, 5.32, 14.657], [7.431, 9.74, 18.202], [7.964, 7.955, 14.61], [10.468, 6.413, 11.046], [1.039, 3.257, 20.43], [3.504, 3.011, 12.752]]}, "structure_after_r2SCAN": {"cell_angstrom": [10.5, 10.5, 30.0], "elements": "Si O Si O O O O O O Si O O O O Si Si O Si O Si O O O O Si O Si Si O O Si O O Si Si Si O O O Si O Si O O O Si Si Si Si O O O O O O O O O O O Si Si O O Si O O Si O O O O Hf O O O O O O O O O O O Hf Hf Hf O Hf O O O O O Hf Hf O O Hf O Hf O O O Hf O O O O Hf Hf O O Hf O O O O Hf Hf O O Hf Hf O O Hf O O Hf O O O Hf Hf O O O Hf O Hf O Hf O Pb O O O Pb O Pb Pb Pb Pb O Pb O Pb O O", "tags": "1110101011001010111000011000011000001001101011011110011011100010000111001111212221121112122211122121222212112221222121112112111221111221122122221111111111111111", "positions_angstrom": [[6.922, 8.343, 13.644], [1.446, 9.926, 11.946], [2.988, 9.669, 11.55], [9.895, 1.526, 6.377], [7.803, 1.509, 11.925], [2.95, 8.216, 5.655], [5.584, 8.325, 14.567], [3.954, 6.67, 9.08], [8.78, 3.712, 13.008], [0.144, 0.351, 11.955], [7.539, 0.433, 5.608], [5.524, 9.154, 5.58], [0.273, 1.533, 13.025], [8.316, 4.594, 8.021], [7.863, 10.426, 11.749], [4.426, 3.384, 8.903], [6.206, 3.321, 12.79], [7.206, 4.601, 9.23], [2.051, 2.375, 10.56], [0.412, 2.685, 6.92], [1.203, 8.597, 7.566], [1.874, 0.763, 8.544], [1.94, 2.366, 6.504], [7.071, 6.049, 9.995], [6.133, 6.807, 11.1], [10.326, 4.081, 6.355], [7.068, 9.426, 6.05], [8.041, 10.284, 8.65], [0.317, 2.795, 8.549], [5.535, 8.119, 10.344], [2.348, 3.986, 15.34], [9.375, 7.399, 7.6], [2.1, 6.208, 7.149], [9.219, 7.242, 5.983], [4.06, 9.236, 6.31], [2.875, 1.327, 7.354], [10.421, 1.004, 10.459], [3.12, 4.274, 8.574], [8.546, 5.795, 5.658], [7.624, 3.102, 12.009], [6.894, 9.778, 12.884], [1.636, 7.568, 6.376], [7.09, 7.279, 12.372], [5.764, 4.244, 8.55], [7.674, 3.648, 10.472], [3.484, 2.201, 11.324], [8.265, 1.59, 6.486], [4.268, 8.223, 9.313], [1.889, 6.762, 14.288], [4.635, 2.834, 10.407], [7.594, 10.086, 10.19], [0.289, 7.352, 5.45], [3.415, 0.221, 6.311], [0.698, 6.735, 15.471], [3.11, 9.049, 10.08], [9.588, 9.929, 8.314], [5.043, 5.815, 11.804], [3.739, 0.653, 11.655], [9.343, 9.922, 12.205], [7.849, 1.303, 8.064], [10.303, 8.498, 8.364], [2.657, 5.803, 8.624], [1.514, 5.838, 9.728], [7.112, 9.356, 7.682], [8.732, 4.411, 6.477], [4.313, 8.902, 7.861], [8.168, 8.371, 5.449], [0.995, 1.699, 9.5], [3.674, 8.754, 12.656], [10.467, 8.275, 9.927], [4.19, 2.051, 8.0], [7.878, 3.098, 5.984], [3.46, 2.583, 19.587], [8.391, 8.968, 19.309], [8.499, 6.488, 20.023], [8.619, 1.595, 20.054], [1.548, 4.838, 23.716], [7.68, 3.652, 18.37], [5.05, 4.838, 23.716], [1.549, 10.087, 23.717], [10.301, 2.429, 21.707], [5.012, 1.189, 20.108], [8.931, 4.724, 15.977], [8.55, 10.086, 23.716], [1.469, 8.03, 16.837], [4.754, 4.523, 13.248], [8.613, 5.304, 17.788], [5.051, 10.087, 23.716], [3.446, 7.701, 19.603], [6.8, 10.404, 21.897], [6.798, 2.431, 21.707], [10.301, 10.404, 21.896], [7.005, 6.471, 17.822], [1.324, 9.918, 16.222], [1.401, 5.256, 18.503], [3.299, 8.936, 23.287], [5.046, 7.647, 23.654], [2.722, 6.765, 17.911], [10.301, 3.687, 23.289], [10.115, 4.339, 18.83], [5.05, 6.272, 22.186], [8.552, 4.837, 23.717], [8.552, 7.645, 23.657], [5.051, 2.397, 23.664], [10.036, 7.855, 19.64], [3.3, 5.156, 21.898], [5.078, 9.003, 19.95], [2.804, 7.85, 15.165], [10.301, 5.151, 21.894], [6.8, 3.686, 23.29], [10.301, 8.936, 23.288], [10.58, 1.635, 17.806], [1.55, 7.645, 23.661], [5.051, 1.025, 22.191], [3.294, 7.682, 21.703], [1.538, 6.69, 20.103], [1.551, 2.396, 23.662], [0.959, 3.468, 14.686], [6.772, 2.366, 19.488], [1.59, 10.852, 17.931], [3.302, 2.434, 21.709], [6.573, 1.02, 17.998], [10.398, 2.5, 19.572], [3.3, 3.688, 23.291], [1.545, 1.2, 19.999], [0.739, 9.139, 18.683], [4.93, 10.329, 18.484], [6.801, 5.154, 21.899], [6.801, 7.68, 21.705], [6.742, 7.67, 19.431], [10.386, 6.758, 17.932], [5.026, 3.532, 18.918], [4.986, 6.499, 19.962], [8.551, 1.022, 22.189], [1.55, 6.274, 22.187], [2.099, 4.366, 16.907], [1.174, 6.855, 12.894], [8.55, 2.395, 23.659], [1.552, 1.024, 22.19], [3.231, 9.202, 18.131], [8.552, 6.271, 22.187], [10.303, 7.679, 21.705], [6.8, 8.937, 23.287], [3.301, 10.408, 21.9], [9.372, 2.551, 14.963], [3.404, 1.313, 17.972], [3.716, 3.101, 15.171], [2.808, 5.327, 14.388], [5.058, 6.943, 16.256], [6.192, 8.919, 17.678], [3.911, 9.895, 14.422], [9.149, 6.11, 14.205], [5.707, 3.349, 16.318], [0.766, 3.66, 12.363], [5.695, 5.247, 14.878], [8.139, 9.926, 17.16], [8.094, 8.069, 14.721], [10.304, 6.4, 10.826], [1.878, 3.787, 19.727], [3.324, 3.184, 12.579]]}, "run_times": ["melt and quench of 2 cells with the learned potential PET-MAD, 64 runs (160 atoms): 1,930 to 5,071 s each on 4 vCPUs (AMD EPYC, Intel Xeon).", "r²SCAN relaxation, 128 runs (160 atoms): 90 to 915 s each on 16 vCPUs (AMD EPYC, Intel Xeon).", "HSE06 single point, 4 runs (160 atoms): 415 to 471 s each on 16 vCPUs (AMD EPYC)."]}